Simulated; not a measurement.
{"formula": "Cr2Pt5Al", "space_group": "Pbam", "property": "magnetic ground state among collinear orders", "method": {"name": "r²SCAN", "program": "dft", "known_error": "On metals of V to Ni other than oxides and halides in our tests, it told rightly whether a magnet has a net moment or is an antiferromagnet in 82 of 96, made strong magnets' net moments 14% too large on average, and gave moments to 13 of 22 that have no magnetic order. Its competing phases and elements may have used any of our builds. Put on one zero, their energies agreed within 0.13 meV per atom in nine of ten, but about one magnetic run in fifty ended in another state."}, "notes": ["The moments are spins alone, and a site's is that within a sphere whose radius is about 0.4 of its atom's shortest bond.", "A label such as Pt1 counts that element's sites, in the structure's order.", "The values with spin–orbit coupling rest on a further run, with no atom moved and the spins started along c. All the others leave it out.", "The polarisation is averaged over about 0.1 eV.", "Moments that are too large can reverse the polarisation's sign, as they do in iron.", "r²SCAN puts the magnetic metals Cr, Fe and Co too low in energy beside many of their compounds, so one that has been made can seem unstable, most of all where that element is among its competing phases.", "In our tests r²SCAN made most magnetic metals' net moments too large, a few by over half. A weak moment can be several times too large, and even a large one may not be real."], "caution": "Some of these results are doubtful; see the notes after them.", "structure": {"cell": {"a": 5.447, "b": 10.826, "c": 3.984}, "sites": [["Cr", "4g", 0.2067, 0.1351, 0], ["Pt", "2b", 0, 0, 0.5], ["Pt", "4g", 0.2102, 0.3886, 0], ["Pt", "4h", 0.0443, 0.7416, 0.5], ["Al", "2d", 0, 0.5, 0.5]], "relaxed_in": "r²SCAN", "starting_structure": "a calculated one from the Alexandria database"}, "values": {"magnetic_order": "ferromagnetic", "kind_of_order_is_decided_in_this_method": true, "net_moment_μB_per_formula_unit": 7.12, "magnetisation_T": 0.71, "site_moments_μB": {"Cr": 3.24, "Pt1": 0.03, "Pt2": 0.06, "Pt3": 0.06, "Al": -0.04}, "spin_polarisation_at_fermi_level_percent": 83, "with_spin_orbit": {"sizes_of_spin_moments_μB": {"Cr": 3.24}, "net_spin_moment_μB_per_formula_unit": 7.12}, "without_it_on_the_same_k_points": {"sizes_of_spin_moments_μB": {"Cr": 3.25}, "net_spin_moment_μB_per_formula_unit": 7.18}, "list_of_orders": [{"order": "parallel spins", "energy_meV_per_magnetic_atom": 0}, {"order": "spins opposed in all of the Cr–Cr pairs at 3.69 Å and all at 3.98 Å", "energy_meV_per_magnetic_atom": 48}, {"order": "spins opposed in 1/4 of the Cr–Cr pairs at 3.69 Å and none at 3.98 Å", "energy_meV_per_magnetic_atom": 73}, {"order": "spins opposed in 1/3 of the Cr–Cr pairs at 3.69 Å and all at 3.98 Å", "energy_meV_per_magnetic_atom": 99}]}, "ground_state": {"method": "r²SCAN", "program": "dft", "energy_above_hull_meV_per_atom": 25}, "notes_on_the_results": {"notes": ["By their coarse meshes of k-points, the list's energies can be several meV off.", "This is the lowest state found from 13 collinear starts. The list's distances and energies, per Cr, are from rougher runs with fewer k-points, on the structure relaxed from parallel spins. With the two compared states relaxed and with the full k-points, the best other state lies 44 meV per Cr higher. The list leaves out further states, from +103 up."]}}